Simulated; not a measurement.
{"formula": "CsMgNpTe3", "space_group": "Cmcm", "property": "refractive index and optical absorption", "method": {"name": "r²SCAN+rVV10 by independent particles, moved to HSE06's gap, without excitons, local fields, phonons or spin–orbit coupling", "program": "dft", "known_error": "We have no test on magnets, and in our tests on 54 other crystals with direct gaps over 1.2 eV, it missed the refractive index measured below the gap by 3% on average."}, "notes": ["Spin–orbit coupling, which is left out, splits a partly filled f shell, and may change the gap and this spectrum markedly.", "The onsets share the error of HSE06's gap. We have no test on such magnets, and in our tests on four magnetic dioxides of actinides HSE06 missed the measured gap by 0.3 eV on average.", "Coordinates of k are in the reciprocal axes of the conventional cell.", "The remaining notes are on the crystal's structure and ground state.", "A partly filled 5f shell has several states in r²SCAN, and a calculation can end in one that is up to 0.1 eV per atom above the lowest, with another gap and another ranking of the magnetic orders.", "The ground state's moments on neptunium are the spins alone, without the orbital moments that spin–orbit coupling brings. The real moments on neptunium, and their order, may be quite different, or they may vanish.", "With moments on an open 5f shell, the gap in r²SCAN+rVV10 was typically one to two thirds of HSE06's in our tests, both without spin–orbit coupling, which may narrow them.", "With spin–orbit coupling a gap in r²SCAN+rVV10 is usually too narrow, so it needn't be nearer the real one than the gap without.", "r²SCAN+rVV10 can choose the wrong magnetic order, or give one to a crystal that really has none."], "caution": "The crystal's structure or ground state is in some doubt; see the notes after the results.", "structure": {"cell": {"a": 4.613, "b": 16.616, "c": 12.078}, "sites": [["Cs", "4c", 0, 0.256, 0.25], ["Mg", "4c", 0, 0.5394, 0.25], ["Np", "4a", 0, 0, 0], ["Te", "4c", 0, 0.9394, 0.25], ["Te", "8f", 0, 0.3744, 0.5548]], "relaxed_in": "r²SCAN+rVV10", "starting_structure": "a calculated one from the Open Quantum Materials Database"}, "values": {"refractive_index_at_long_wavelengths": 2.41, "electronic_permittivity": 5.82, "refractive_index_at_589_nm": 2.81, "refractive_index_at_589_nm_by_polarisation": {"along a": 3.33, "along b": 2.44, "along c": 2.67}, "birefringence_at_long_wavelengths": 0.261, "birefringence_at_589_nm": 0.892, "abbe_number": null, "onset_of_direct_absorption_at_1_per_μm_eV": 1.92, "onset_above_band_gap_eV": 0.14, "onset_of_direct_absorption_at_10_per_μm_eV": 2.46, "direct_absorption_at_589_nm_per_μm": 7.1, "efficiency_of_an_ideal_solar_cell_0.5_μm_thick_by_direct_absorption_percent": 22.5}, "ground_state": {"method": "r²SCAN+rVV10", "program": "dft", "energy_above_hull_meV_per_atom": null, "magnetic_order": "ferromagnetic", "kind_of_order_is_decided_in_this_method": false}, "notes_on_the_results": {"notes": ["Every transition is moved up by 0.74 eV, which makes the least direct gap 1.88 eV, as in HSE06. The band gap in HSE06 is 1.77 eV, and without phonons nothing is absorbed between the two.", "The transition across r²SCAN+rVV10's least direct gap, at the zone-boundary point k = (0, 1, 0), is allowed: its Kane energy 2|p|²/m is 1.43 eV, as a mean over polarisations (4.3 along a, 0.00 along b and 0.00 along c). That is summed over the 2 transitions within about 0.03 eV of the lowest.", "Some polarisation reaches 1 per μm at 1.89 eV, and at 2.45 eV all of them do, a spread of 0.56 eV. By axis, it is first reached at 1.89 eV along a, 2.45 eV along b and 2.34 eV along c.", "Up to 9 eV, the mean ε₂, smoothed by 0.1 eV, has peaks of 2.0 at 2.5 eV and 8.6 at 6.6 eV.", "Light of 589 nm lies above the direct gap, so the index there is the real part of a complex one, which we haven't tested and which can change fast with the wavelength. The mean index doesn't rise from 656 nm to 486, where it is 2.75 and 2.55, so it has no Abbe number.", "The mean indices, the absorption, its onsets and the efficiency are from n and k averaged over the three principal polarisations, whose permittivities are the eigenvalues of the complex tensor. The electronic permittivity is the mean of those eigenvalues in the static limit, and so needn't be the mean index squared. At 589 nm the three polarisations have indices of 2.44, 2.67 and 3.33, and coefficients 4πk/λ of 0.02, 0.04 and 21 per μm. Where the polarisations differ much, a real film or powder can be far from their mean, depending on its grains' size and orientation.", "Sunlight (AM1.5G) offers 20.3 mA/cm² above the band gap of 1.77 eV, of which a film 500 nm thick on a mirror, with no reflection at its front, absorbs 16.6 by direct transitions. With only the radiative loss of a perfect absorber with that gap, a film's efficiency would be 22.5%.", "In a magnet one shift for all transitions is crude, and those within an ion's own shell, which colour many such crystals, are missing. With Np, spin–orbit coupling could lower the edge by anything from almost nothing to about 1.2 eV, and no value from this spectrum is corrected for that. If p, d or f levels of Np and Te form a band edge, spin–orbit coupling mixes them, which can shrink the spread between polarisations. r²SCAN+rVV10 misplaces the f levels of Np, so the transitions from or to them are unreliable.", "The remaining notes are on the crystal's structure and ground state.", "The magnetic order is undecided, since the lowest states are too close to rank with confidence.", "The gap depends on the order: in r²SCAN+rVV10 and on the same k-points, another state, with opposed spins and no net moment, has a gap that is 0.06 eV wider.", "A run with spin–orbit coupling can settle in several states, so it was started both afresh and from the saved density of a run without the coupling. The start from the density gives the values with the coupling, since it ended 178 meV per Np atom below the fresh start, which had a gap of 0.41 eV. These starts can't rule out a still lower state. Each run that read the density was on the DFT code, and its time includes a repeat of the run that saved it."]}, "run_times": {"this_property": ["HSE06 single point with band energies, 2 runs (12 atoms, 20 k-points, bands at 6 k-points, spin-polarised): 12 to 14 min each on 16 vCPUs (Intel Xeon).", "PBEsol+U single point, 2 runs (12 atoms, 10 k-points, spin-polarised): 10 s to 2.4 min each on 4 vCPUs (AMD EPYC).", "PBEsol+U search for the lowest filling of the orbitals (12 atoms, 10 k-points, spin-polarised, light settings): 4.0 min on 4 vCPUs (Intel Xeon).", "r²SCAN+rVV10 single point with independent-particle optics, 2 runs (12 atoms, 96 k-points, spin-polarised): 3.7 min (1 k-point for the optics, 46 empty bands) and 13 min (102 empty bands, k·p interpolation between the k-points) on 16 vCPUs (Intel Xeon).", "Together these used 12 vCPU-hours."]}}